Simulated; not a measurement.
{"guest": "Nb", "face": "NiAl(100)", "about": "Nb in place of Al, from the face inwards. That bears on whether it gathers at the face of a growing film of NiAl, or is buried in it. The face was cut from the crystal with a = 2.88 Å, with Al outermost.", "method": "Plane-wave PAW DFT in VASP 6.6.1, with its usual datasets at 450 eV. rev-vdW-DF2 made the structures, from the proposals of the learned potential PET-MAD. RPBE, BEEF-vdW and r²SCAN+rVV10 are single points on those, with all lengths scaled to each one's own lattice. The face is an ideal one, in a small cell with no other defect, and energies are electronic unless they say otherwise. The slab is Al40Ni32, 11.5 Å thick with its lowest 24 atoms held, in a cell of 0.66 nm² by 25 Å. Its k-mesh is 3×3 for structures and 4×4 shifted for energies, which are extrapolated from a Gaussian smearing of 0.2 eV, and have a dipole correction. The slab's runs have no spin, and each state was tested for a magnet from one start in rev-vdW-DF2. Against rev-vdW-DF2's, lengths are +1.3% in RPBE, +0.7% in BEEF-vdW, -0.7% in r²SCAN+rVV10. The guest is counted from solid Nb, and the atom that it replaces from solid Al, which needn't be in equilibrium with this compound.", "search": "One Al atom was replaced in each of 3 of its planes. At each site, PET-MAD relaxed 32 starts up to 1.5 Å off the site, and DFT the lowest one or two that stayed within 2.4 Å of it and left the other atoms on theirs. Any structure in which whole planes of the film had slid was set aside, even if lower, since these values are for the unfaulted film. The guest may be lower between the atoms, on top of the face, or where a neighbour has filled the site, none of which is sought here, and nor is any barrier.", "known_errors": ["Our check against measurements, mostly quoted ones, had only lone atoms in pure metals, with no halogen and only two on a lattice site. It added the interstitials' zero-point energies. For the deepest H's energy against the enthalpy of solution in the bulk, in 14 cases (H), rev-vdW-DF2 was off by a mean 0.11 eV (24% of their mean size), and by 21% in the changes between them, which met our mark. The first figure is 42% in RPBE, 52% in BEEF-vdW and 23% in r²SCAN+rVV10. For the face's state against the deepest, beside the enthalpy of segregation, in 15 cases (C, S, Si and H), rev-vdW-DF2 was off by a mean 0.29 eV (23% of their mean size), and by 56% in the changes between them, which missed our mark. The first figure is 25% in RPBE, 25% in BEEF-vdW and 30% in r²SCAN+rVV10. Those on a lattice site were off by 0.70 eV (50%) and 0.75 eV (79%), against measurements that we had marked beforehand as weak.", "In random samples, the differences between a case's states and tops moved by a mean 0.01 eV (1% of their mean size) and at most 0.10 eV, in 174 cases, with two more k-points each way in rev-vdW-DF2. Lone atoms' formation energies then moved by a mean 0.01 eV (1% of their mean size) and at most 0.14 eV, in 171 cases. The Bader charges' grid wasn't tested.", "Our DFT code, a second code with its own datasets, differed on the energies between states and tops by a mean 0.02 eV (1% of their mean size) and at most 0.14 eV, in 122 cases, and in r²SCAN+rVV10 by a mean 0.02 eV (1% of their mean size) and at most 0.15 eV, in 122 cases. It didn't repeat the formation energies.", "On lattice sites, a larger slab moved those differences in rev-vdW-DF2 by a mean 0.11 eV (13% of their mean size) and at most 0.53 eV, in 18 cases, and the formation energies by a mean 0.09 eV (5% of their mean size) and at most 0.59 eV, in 20 cases.", "Between the atoms, a larger slab moved those differences in rev-vdW-DF2 by a mean 0.08 eV (4% of their mean size) and at most 0.37 eV, in 9 cases, and the formation energies by a mean 0.05 eV (4% of their mean size) and at most 0.20 eV, in 9 cases.", "With three times the starts, on the same potential, 1 of 119 states and 1 of 15 tops were new or over 0.05 eV lower."], "sites": [{"site_under_the_outermost_atoms_Å": 0.0, "the_guest_lies": "in the site", "formation_energy_eV": {"rev-vdW-DF2": 1.31, "RPBE": 1.16, "BEEF-vdW": 1.2, "r²SCAN+rVV10": 1.26, "range": "0.15 eV, 12% of their mean size", "signs": "agree"}, "energy_over_that_at_5.7_Å_eV": {"rev-vdW-DF2": -0.34, "RPBE": -0.41, "BEEF-vdW": -0.49, "r²SCAN+rVV10": -0.56, "range": "0.22 eV, 49% of their mean size", "signs": "agree"}, "in_rev-vdW-DF2": {"move_off_the_site_Å": 0.31, "height_over_the_clean_face's_outermost_atoms_Å": 0.31, "nearest_neighbours_Å": {"Ni": [2.64, 2.65, 2.65, 2.65], "Al": [2.83, 2.83, 2.84, 2.84, 3.17]}, "bader_charge_e": 0.52, "largest_move_of_a_film_atom_Å": 0.09, "it_and_its_neighbours_Å": "Nb 0.00 0.00 0.31; Ni 0.00 1.99 -1.42; Ni -2.00 0.00 -1.42; Ni 2.00 0.00 -1.42; Ni 0.00 -2.00 -1.42; Al -2.00 2.00 0.07; Al 2.00 1.99 0.07; Al -2.00 -2.00 0.07; Al 2.00 -2.00 0.07; Al 0.00 0.00 -2.86"}}, {"site_under_the_outermost_atoms_Å": 2.9, "the_guest_lies": "in the site", "formation_energy_eV": {"rev-vdW-DF2": 1.43, "RPBE": 1.37, "BEEF-vdW": 1.47, "r²SCAN+rVV10": 1.61, "range": "0.24 eV, 16% of their mean size", "signs": "agree"}, "energy_over_that_at_5.7_Å_eV": {"rev-vdW-DF2": -0.22, "RPBE": -0.2, "BEEF-vdW": -0.22, "r²SCAN+rVV10": -0.21, "range": "0.02 eV, 9% of their mean size", "signs": "agree"}, "in_rev-vdW-DF2": {"move_off_the_site_Å": 0.06, "height_over_the_clean_face's_outermost_atoms_Å": -2.8, "nearest_neighbours_Å": {"Ni": [2.54, 2.54, 2.54, 2.54, 2.55, 2.55, 2.55, 2.56], "Al": [2.9, 2.9, 2.91, 2.91, 2.93, 2.93]}, "bader_charge_e": 0.94, "largest_move_of_a_film_atom_Å": 0.14, "it_and_its_neighbours_Å": "Nb 0.00 0.00 -2.80; Ni -2.06 0.00 -4.29; Ni 0.00 -2.06 -4.29; Ni 0.00 2.06 -4.29; Ni 2.06 0.00 -4.29; Ni 0.00 -2.06 -1.29; Ni 2.05 0.00 -1.28; Ni -2.06 0.00 -1.28; Ni 0.00 2.05 -1.28; Al -2.05 2.05 -2.82; Al 2.05 -2.05 -2.82; Al 2.05 2.05 -2.81; Al -2.05 -2.05 -2.81; Al 0.00 0.00 -5.73; Al 0.00 0.00 0.14"}}, {"site_under_the_outermost_atoms_Å": 5.7, "the_guest_lies": "in the site", "formation_energy_eV": {"rev-vdW-DF2": 1.65, "RPBE": 1.57, "BEEF-vdW": 1.69, "r²SCAN+rVV10": 1.82, "range": "0.25 eV, 15% of their mean size", "signs": "agree"}, "in_rev-vdW-DF2": {"move_off_the_site_Å": 0.04, "height_over_the_clean_face's_outermost_atoms_Å": -5.69, "nearest_neighbours_Å": {"Ni": [2.53, 2.53, 2.53, 2.53, 2.53, 2.53, 2.53, 2.53], "Al": [2.9, 2.9, 2.9, 2.9, 2.91, 2.92]}, "bader_charge_e": 0.96, "largest_move_of_a_film_atom_Å": 0.09, "it_and_its_neighbours_Å": "Nb 0.00 0.00 -5.69; Ni 0.00 -2.07 -7.14; Ni -2.07 0.00 -7.14; Ni 0.00 2.07 -7.14; Ni 2.07 0.00 -7.14; Ni 0.00 2.07 -4.24; Ni 2.07 0.00 -4.24; Ni -2.07 0.00 -4.24; Ni 0.00 -2.07 -4.24; Al -2.05 -2.05 -5.69; Al 2.05 -2.05 -5.69; Al -2.05 2.05 -5.69; Al 2.05 2.05 -5.69; Al 0.00 0.00 -8.60; Al 0.00 0.00 -2.77"}}], "doubts": ["Some of these results are doubtful; see the notes after them."], "notes_on_the_results": {"doubts": ["The clean slab may be a magnet, as its test with spin gave no usable energy."]}, "run_times": ["rev-vdW-DF2 single points on a crystal at several volumes in VASP, 3 runs (1 to 2 atoms): 364 to 382 s each on 16 vCPUs (AMD EPYC).", "RPBE single points on a crystal at several volumes in VASP, 3 runs (1 to 2 atoms): 19 to 28 s each on 16 vCPUs (AMD EPYC, Intel Xeon).", "BEEF-vdW single points on a crystal at several volumes in VASP, 3 runs (1 to 2 atoms): 347 to 385 s each on 16 vCPUs (AMD EPYC).", "r²SCAN+rVV10 single points on a crystal at several volumes in VASP, 3 runs (1 to 2 atoms): 86 to 100 s each on 16 vCPUs (AMD EPYC).", "a search with the learned potential PET-MAD, 4 runs (72 atoms): 33 to 72 s each on 16 vCPUs (AMD EPYC, Intel Xeon).", "rev-vdW-DF2 relaxation of a slab in VASP, with the learned potential PET-MAD choosing the steps, 5 runs (72 atoms): 341 to 879 s each on 16 vCPUs (AMD EPYC, Intel Xeon).", "rev-vdW-DF2 single point on a slab in VASP, with Bader's charges by critic2, 4 runs (72 atoms): 380 to 566 s each on 16 vCPUs (AMD EPYC, Intel Xeon).", "RPBE, BEEF-vdW and r²SCAN+rVV10 single points on a slab in VASP, 4 runs (72 atoms): 1,907 to 2,413 s each on 16 vCPUs (Intel Xeon).", "rev-vdW-DF2 test for spin in VASP, 4 runs (72 atoms): 3,491 to 7,405 s each on 16 vCPUs (AMD EPYC, Intel Xeon)."]}